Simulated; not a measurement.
{"formula": "BiSbO4", "space_group": "C2/c", "property": "the electronic and static permittivities, Born charges and optical vibrations at Γ", "method": {"name": "the dielectric response, starting from the crystal as relaxed in B3LYP", "program": "our DFT code", "run_in": "B3LYP", "by_quantity": ["birefringence: B3LYP, of the electrons alone, at long wavelengths; in size", "refractive index: B3LYP, of the electrons alone, at long wavelengths"], "in_general": "Perturbation theory gives the electronic permittivity and, except in most magnets, the Born charges. Where it can't take the ground state's functional, another stands in. Harmonic vibrations give the ions' part. Against measurements, r²SCAN's electronic permittivity was typically 5% off (HSE06's 2%), at worst 31% high or 66% low, and the top frequency 3%. Across 120 crystals, r²SCAN's static permittivity was typically 4% off below 20, and 21% above. Our DFT code gives the electrons' response and force constants. A repeat uses VASP. Our own scripts take slopes where runs give only forces or Berry phases, impose symmetry and sum rules, find the modes, and apply Gonze and Lee's formulas.", "caveats": ["Our DFT code calculated the response to a field and the vibrations at Γ by perturbation theory in B3LYP, for the relaxed crystal. The force constants come from a coarser k-mesh than usual, and are corrected by the change that r²SCAN shows between the two. The field's k-mesh was a little too coarse. So the response is corrected by two thirds of the change that r²SCAN shows from that mesh to a converged one, since HSE06's electronic permittivity changed by about that share in our tests.", "Those differ slightly, which adds to the error of any difference between the runs, and can by itself fail a check."]}, "structure": {"cell": {"a": 12.184, "b": 4.948, "c": 5.653, "beta": 102.26}, "sites": [["Bi", "4e", 0, 0.2277, 0.25], ["Sb", "4c", 0.25, 0.25, 0], ["O", "8f", 0.0972, 0.0911, 0.9576], ["O", "8f", 0.1901, 0.4988, 0.7206]], "relaxed_in": "B3LYP", "starting_structure": "a measured one from the Crystallography Open Database"}, "values": {"electronic_permittivity": 4.64, "static_permittivity": 18.0, "refractive_index": 2.155, "birefringence": 0.142, "lowest_optical_vibration_at_Γ_in_cm⁻¹": 60, "highest_vibration_at_Γ_without_the_longitudinal_shift_in_cm⁻¹": 766, "highest_vibration_at_Γ_with_the_longitudinal_shift_in_cm⁻¹": 766}, "notes_on_the_results": {"notes": ["Our DFT code calculated the response to a field and the vibrations at Γ by perturbation theory in B3LYP, for the relaxed crystal. The force constants come from a coarser k-mesh than usual, and are corrected by the change that r²SCAN shows between the two. The field's k-mesh was a little too coarse. So the response is corrected by two thirds of the change that r²SCAN shows from that mesh to a converged one, since HSE06's electronic permittivity changed by about that share in our tests. Uncorrected, its mean is 4.61.", "Electronic permittivity ε∞, with the ions held: 4.40 along b, and from 4.52 to 5.01 in the plane of a and c, with a mean of 4.64. Well below the gap and above the vibrations, the mean gives a refractive index of 2.155, and the birefringence is 0.142.", "Born charges in e, as means over directions: Bi +4.31 (principal values +3.79, +3.99 and +5.14), Sb +5.39 (principal values +4.67, +5.59 and +5.92), O1 −2.49 (principal values −3.51, −2.75 and −1.20), O2 −2.36 (principal values −3.25, −2.33 and −1.50).", "Static permittivity, with the ions free and the cell held: 13.5 along b, and from 16.3 to 24.2 in the plane of a and c, with a mean of 18.0. Of the 13.4 that the ions add to the mean, 3.62 comes from the vibration at 159 cm⁻¹ (kinetic energy 41% O, 37% Bi and 22% Sb), 1.93 from that at 259 cm⁻¹ (75% O and 25% Sb) and 1.33 from that at 399 cm⁻¹ (55% O and 43% Sb). The lowest vibration that adds 0.1 or more is at 85 cm⁻¹ (44% Bi, 41% Sb and 15% O), and adds 1.22. The polar vibrations' mean frequency, weighted by what each adds and taken over inverse squares, is 176 cm⁻¹.", "Optical vibrations at Γ, without the longitudinal shift, run from 60 to 766 cm⁻¹, and number 33. The lowest one's kinetic energy is 100% Bi, and the highest one's 100% O. With the field that a long polar wave brings, the polar vibrations reach 735 cm⁻¹ at most, so the highest frequency is still the 766 of one that isn't polar."]}, "run_times": {"this_calculation": ["Our DFT code, B3LYP DFPT Γ-point phonons with their ground state (12 atoms, 30 k-points): 15 min on 16 vCPUs (AMD EPYC).", "Our DFT code, r²SCAN DFPT Γ-point phonons with their ground state, 2 runs (12 atoms): 8 s (30 k-points) and 23 s (100 k-points) on 16 vCPUs.", "Our DFT code, B3LYP single point (12 atoms, 32 k-points): 11 s on 16 vCPUs (AMD EPYC).", "Our DFT code, B3LYP DFPT permittivity and Born charges with their ground state (12 atoms, 32 k-points): 11 min on 16 vCPUs (Intel Xeon).", "Our DFT code, r²SCAN DFPT permittivity and Born charges with their ground state (12 atoms, 32 k-points): 72 s on 16 vCPUs (Intel Xeon).", "Our DFT code, r²SCAN DFPT permittivity and Born charges with their ground state (12 atoms, 100 k-points, 100-point k-mesh for the density and further k-points of its own for the field's response): 31 s on 16 vCPUs (Intel Xeon).", "Together these used 7.5 vCPU-hours."]}}